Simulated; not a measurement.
{"formula": "SrAu5Al3", "space_group": "Cmcm", "property": "Bader charges", "method": {"name": "r²SCAN, with Bader's analysis of the density", "program": "our DFT code", "known_error": "In our tests on over 100 crystals, our DFT code's and VASP's mean charges of an element differed by 0.01 e in the median, and by about 0.3 e at most, in perchlorates, where our DFT code's match a calculation with all the electrons."}, "notes": ["Sites are numbered by element in the order of the structure's list, and are given only where an element's atoms differ by 0.05 e or more.", "A Bader charge is not an oxidation state: in a salt it's usually smaller, and in an alloy it also counts how the atoms share the space.", "Our own script averages the atoms' charges, and gives any maximum of the density on a bond between two like atoms of a non-metal or metalloid to those atoms.", "Electrons between the atoms, as in an electride, count as an atom's unless the density has a maximum there.", "The values leave out spin–orbit coupling."], "values": {"mean_charges_e": {"Sr": 1.48, "Au": -1.4, "Al": 1.83}, "charges_of_unlike_sites_e": {"Au1": -1.12, "Au2": -1.63, "Au3": -1.3}, "mean_basin_volumes_Å3": {"Sr": 20.4, "Au": 27.6, "Al": 7.9}}, "structure": {"cell": {"a": 4.069, "b": 13.308, "c": 13.446}, "sites": [["Sr", "4c", 0, 0.17, 0.25], ["Au", "4a", 0, 0, 0], ["Au", "8f", 0, 0.1991, 0.5852], ["Au", "8f", 0, 0.474, 0.1496], ["Al", "4c", 0, 0.8955, 0.25], ["Al", "8f", 0, 0.3748, 0.5265]], "relaxed_in": "r²SCAN", "starting_structure": "a calculated one from the Alexandria database"}, "ground_state": {"method": "r²SCAN", "program": "our DFT code", "energy_above_hull_meV_per_atom": 47, "magnetic_order": "none"}, "run_times": {"this_property": ["Our DFT code, r²SCAN single point with Bader charges (18 atoms, 240 k-points): 27 s on 16 vCPUs (Intel Xeon)."]}}